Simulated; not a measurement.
{"formula": "Hf2TaAg", "space_group": "P4/mmm", "property": "orbital make-up of the electronic states", "method": {"name": "r²SCAN, with Löwdin's projections of the states", "program": "our DFT code", "known_error": "In our tests on 61 crystals, our DFT code and VASP agreed within 0.05 eV on a centre and 1 point on a share nine times in ten, but another choice of orbitals often changes a share by 10 to 60% of itself, and typically moves a centre by 0.1 eV, or by 0.3 for an early metal's d and 0.7 for a metal's p."}, "notes": ["Our DFT code projects the states on free atoms' orbitals, made orthogonal by Löwdin's method, and our own script averages over energy, so counts and shares are approximate.", "A shell's centre is the mean energy of the middle 80% of its filled states, over all its element's atoms, and its marks are the means around their 10% and 90% points. Its count includes its share of the bonds, so a formally empty shell has one too.", "Energies are from the Fermi level, and states are counted down to −12 eV, or −17 for Hf 5d and Ta 5d. A shell may have gaps between its marks, so its centre is a mean and needn't be a level. Weight in a distant band can pull a mark far out, and the centre too.", "Densities of states are of both spins, and are converged to about 5%, except beside narrow peaks and in dips. Those at the Fermi level are averaged over about 0.1 eV, so beside a steep edge they take in its tail.", "The rest of the states lies in shells that aren't named, such as most elements' outer s, or in no orbital, as between the atoms. Most metals' empty p shells aren't projected on, so their neighbours' counts and shares take in part of that weight.", "These states are calculated without spin–orbit coupling, which would split Hf 5d and Ta 5d."], "structure": {"cell": {"a": 3.151, "c": 8.021}, "sites": [["Hf", "2g", 0, 0, 0.2473], ["Ta", "1c", 0.5, 0.5, 0], ["Ag", "1d", 0.5, 0.5, 0.5]], "relaxed_in": "r²SCAN", "starting_structure": "a calculated one from the Alexandria database"}, "values": {"filled_shells": {"Hf 5d": {"electrons_per_atom": 3.1, "centre_eV": -1.95, "lower_mark_eV": -4.8, "upper_mark_eV": -0.4}, "Ta 5d": {"electrons_per_atom": 3.9, "centre_eV": -2.02, "lower_mark_eV": -3.6, "upper_mark_eV": -0.6}, "Ag 4d": {"electrons_per_atom": 9.7, "centre_eV": -5.58, "lower_mark_eV": -6.2, "upper_mark_eV": -4.5}}, "states_at_the_fermi_level_per_eV_per_atom": 0.64, "mean_states_per_eV_per_atom_in_ranges_from_the_fermi_level": {"−1.5 to 0 eV": 0.75, "−0.3 to 0 eV": 0.69, "0 to 0.3 eV": 0.72, "0 to 1.5 eV": 0.96}, "shares_at_the_fermi_level_percent": {"Hf 5d": 54, "Ta 5d": 19, "Ag 4d": 2, "the rest": 25}, "states_at_the_fermi_level_per_eV_per_atom_of_its_element": {"Hf 5d": 0.69, "Ta 5d": 0.5, "Ag 4d": 0.049}}, "ground_state": {"method": "r²SCAN", "program": "our DFT code", "energy_above_hull_meV_per_atom": 101, "magnetic_order": "none"}, "notes_on_the_results": {"notes": ["Within 1.5 eV of the Fermi level the density of states, per eV and atom and averaged over about 0.1 eV, is highest (1.68) at +0.90 eV. It stays above half of that from +0.28 to +1.08 eV. Within 1.5 eV of the Fermi level it is lowest (0.57) at +1.15 eV."]}, "run_times": {"this_property": ["Our DFT code, r²SCAN single point with density of states (4 atoms, 605 k-points, 3,528-point k-mesh for the density of states): 26 s on 4 vCPUs (AMD EPYC)."]}}